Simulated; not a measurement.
{"formula": "Ag2AlTi2S6", "space_group": "C2/m", "property": "a calculation that gave no result", "of": {"calculation": "a fit to the energies of spin orders", "settings": {"transition": "Néel"}}, "method": {"name": "a fit to the energies of spin orders, for the crystal as relaxed in r²SCAN", "program": "The DFT code for the ground state"}, "notes": ["The remaining notes are on the crystal's structure and ground state.", "r²SCAN can choose the wrong magnetic order, or give one to a crystal that really has none."], "caution": "Some of these results are doubtful; see the notes after them.", "structure": {"cell": {"a": 6.095, "b": 10.654, "c": 8.071, "beta": 124.49}, "sites": [["Ag", "4g", 0, 0.1433, 0], ["Al", "2c", 0, 0, 0.5], ["Ti", "4h", 0, 0.3502, 0.5], ["S", "4i", 0.4942, 0, 0.719], ["S", "8j", 0.009, 0.1645, 0.3049]], "relaxed_in": "r²SCAN", "starting_structure": "a calculated one from the Alexandria database"}, "ground_state": {"method": "r²SCAN", "program": "dft", "energy_above_hull_meV_per_atom": 76, "magnetic_order": "antiferromagnetic"}, "notes_on_the_results": {"notes": ["Those differ slightly, which adds to the error of any difference between the runs, and can by itself fail a check.", "The calculation in r²SCAN gave no ordering temperature. The couplings were to be fitted to the energies of collinear orders. 16 runs were made, in cells of up to 22 atoms, of which 5 are left out, for moments that changed their sizes or directions. The k-meshes have 48 to 100 points. That leaves too few to fix the couplings, so there are no values. Spins that turn over or change size with their order don't follow a Heisenberg model.", "The remaining notes are on the crystal's structure and ground state.", "The crystal's relaxation moved far from the starting structure.", "Without a U, the gap in r²SCAN of a compound with moments on an open d shell can be several times too narrow."]}, "run_times": {"this_calculation": ["r²SCAN single point, 10 runs (22 atoms, spin-polarised): from 14 s (48 k-points) to 34 s (60 k-points) on 16 vCPUs (Intel Xeon), summing to 3.9 min.", "r²SCAN single point (11 atoms, 100 k-points, spin-polarised): 25 s on 4 vCPUs (Intel Xeon).", "r²SCAN single point, 2 runs (11 atoms, 100 k-points, spin-polarised): 2.4 to 2.9 min each on 4 vCPUs (Intel Xeon).", "r²SCAN single point, 8 runs (22 atoms, spin-polarised): from 58 s (50 k-points) to 2.9 min (60 k-points) on 16 vCPUs (Intel Xeon), summing to 14 min.", "Together these used 5.0 vCPU-hours."]}}